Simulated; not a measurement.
{"formula": "Ti2RuAl3", "space_group": "P6_3/mmc", "property": "relaxed structure and formation energy", "method": {"name": "r²SCAN", "program": "dft", "known_error": "On alloys and other crystals with few anions or none in our tests, it missed measured formation enthalpies by 0.05 eV per atom and volumes by 1.5% on average. Its competing phases and elements may have used any of our builds. Put on one zero, their energies agreed within 0.13 meV per atom in nine of ten, but about one magnetic run in fifty ended in another state."}, "notes": ["A learned potential took the relaxation's first steps, and DFT finished it. No distortion of lower symmetry was looked for, except any that an order of spins or orbitals brings, so the crystal may be unstable against one.", "The hull is built from a list of measured and predicted phases of these elements, in the same method. Most of those were relaxed by a learned potential and then loosely by DFT, which in a few left the potential's cell as it was.", "In our tests the cohesive energies of 22 transition metals missed by 0.4 eV per atom on average, and a compound carries its elements' errors in proportion.", "The states at the Fermi level are averaged over about 0.1 eV.", "The formation energy is relative to ω-Ti (lower in r²SCAN than its usual form), hcp Ru and fcc Al.", "Our list of phases has no other structure of this formula, so none was compared."], "caution": "Some of these results are doubtful; see the notes after them.", "values": {"formation_energy_eV_per_atom": -0.548, "energy_above_hull_meV_per_atom": 64, "cohesive_energy_eV_per_atom": 4.95, "band_gap_eV": 0.0, "states_at_fermi_level_per_eV_per_atom": 0.62, "unenhanced_sommerfeld_coefficient_mJ_per_K2_per_mol_of_atoms": 1.46, "density_g_per_cm3": 4.98, "volume_Å3_per_atom": 15.42, "magnetic_order": "ferromagnetic", "kind_of_order_is_decided_in_this_method": true, "net_moment_μB_per_formula_unit": 0.63, "dimensions_of_bonding": 3, "is_polar": false, "nearest_neighbours_Å": {"Ru–Al": 2.53, "Ti–Al": 2.9}, "neighbours": {"Ti": "9 Al (3 at 2.90 and 6 at 3.01 Å), 3 Ru at 2.99 Å and 4 Ti (3 at 3.09 and 1 at 3.17 Å)", "Ru": "6 Al at 2.53 Å and 6 Ti at 2.99 Å [icosahedron]", "Al": "2 Ru at 2.53 Å, 4 Al (2 at 2.54 and 2 at 2.57 Å) and 6 Ti (2 at 2.90 and 4 at 3.01 Å) [icosahedron]"}, "lowest_mixture_of_other_formulas": [{"formula": "TiRu2Al2", "space_group": "I4/mmm", "share_of_atoms": 0.417, "formation_energy_eV_per_atom": -0.831, "structure_is_from": "our own calculations"}, {"formula": "TiAl", "space_group": "P4/mmm", "share_of_atoms": 0.333, "formation_energy_eV_per_atom": -0.444, "structure_is_from": "the Materials Project"}, {"formula": "TiAl2", "space_group": "I4_1/amd", "share_of_atoms": 0.25, "formation_energy_eV_per_atom": -0.471, "structure_is_from": "the Materials Project"}], "energy_above_that_mixture_meV_per_atom": 64}, "structure": {"cell": {"a": 5.111, "c": 8.18}, "sites": [["Ti", "4f", "1/3", "2/3", 0.0561], ["Ru", "2a", 0, 0, 0], ["Al", "6h", 0.8323, 0.6646, 0.25]], "relaxed_in": "r²SCAN", "before_relaxation": {"source": "a calculated one from the Alexandria database", "space_group": "P6_3/mmc", "cell": {"a": 5.13, "c": 8.219}, "sites": [["Ti", "4f", "1/3", "2/3", 0.0546], ["Ru", "2a", 0, 0, 0], ["Al", "6h", 0.832, 0.664, 0.25]]}}, "notes_on_the_results": {"notes": ["DFT often gives a metal weak moments that the real one lacks, so this one's may not be real."]}, "run_times": {"relaxation_and_ground_state": ["The learned potential PET-MAD, first guess at the structure, which DFT may not use (12 atoms): 11 s on 4 vCPUs (AMD EPYC).", "r²SCAN single point, 8 runs (12 atoms): from 8 s (245 k-points, light settings) to 24 s (245 k-points, spin-polarised, light settings) on 4 vCPUs (AMD EPYC), summing to 2.1 min.", "r²SCAN single point, 3 runs (spin-polarised): from 10 s (12 atoms, 600 k-points) to 43 s (24 atoms, 120 k-points, light settings) on 16 vCPUs (AMD EPYC), summing to 74 s.", "r²SCAN relaxation (12 atoms, 320 k-points, spin-polarised, 4 steps): 12 s on 16 vCPUs (AMD EPYC).", "r²SCAN single point with band energies (12 atoms, 600 k-points, bands at 125 k-points, spin-polarised): 13 s on 16 vCPUs (AMD EPYC).", "Together these used 36 vCPU-minutes."]}}